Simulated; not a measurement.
{"formula": "Nb2O5", "space_group": "C2/c", "property": "point defect", "of": {"defect": "Ta on Nb's site"}, "method": {"name": "HSE06 supercell at one k-point, with the atoms relaxed from where r²SCAN left them after a search in PBEsol, and corrected for its size, with r²SCAN's changes of energy in a larger supercell of 168 atoms", "program": "VASP 6.6.1, with our DFT code for the band gap and the permittivities, and pydefect 0.10.1 for the correction", "known_error": "This sort of defect wasn't checked systematically, but donors' levels deeper than 0.1 eV were 0.3 eV from measured ones on average, and anion vacancies' 0.5 eV; those tests had no larger supercell and no relaxation in the hybrid."}, "notes": ["Charges from +2 to −2 were calculated, in a supercell of 70 atoms whose images lie 9.7 Å apart. There, at one mean-value k-point, away from Γ, VASP relaxed 43 defect structures with PBEsol, and then, with r²SCAN, the best at each charge that the defect held. A relaxation stops, often at its first step in the second functional, once it is predicted to gain under 4 meV more in the first or 8 meV in the second, and that gain is counted. One that runs out of steps may have up to 50 meV left. The size correction (after Kumagai and Oba) uses a static permittivity of 17 to 58 by axis.", "Where Ta has a partly filled d or f shell, its levels are less sure, since its starting structures and spins are r²SCAN's, and a hybrid too can misplace such a shell.", "An electron that might trap itself beside it wasn't sought. This Ta has no valence electron left to give once the defect's charge is 0, so at +2 the further holes are on the host's atoms, some of which may have formed a new bond. Only the nearest neighbours are listed, so longer bonds may be left out.", "In such a compound of Nb, HSE06's gap may be too wide as well as too narrow, and the levels' depths err with it.", "The remaining notes are on the crystal's structure and ground state.", "In a wide-gap oxide of Ti, V, Nb, Ta, Mo or W, the gap in r²SCAN is typically 0 to 15% below the measured edge of absorption, by our tests."], "caution": "Some of these results are doubtful; see the notes after them.", "values": {"host_band_gap_eV": 4.1, "stable_charges": null, "transition_levels": [{"charges": "+2/0", "above_valence_band_eV": null, "below_conduction_band_eV": null}]}, "structure": {"cell": {"a": 12.795, "b": 4.893, "c": 5.579, "beta": 104.56}, "sites": [["Nb", "8f", 0.1403, 0.2423, 0.251], ["O", "4e", 0, 0.1058, 0.25], ["O", "8f", 0.1099, 0.4453, 0.9733], ["O", "8f", 0.2055, 0.07, 0.6281]], "relaxed_in": "r²SCAN", "starting_structure": "a measured one from the Crystallography Open Database"}, "ground_state": {"method": "r²SCAN", "program": "our DFT code", "energy_above_hull_meV_per_atom": 0, "magnetic_order": "none"}, "notes_on_the_results": {"notes": ["VASP then relaxed the perfect cell and three of the defect's structures in HSE06, on the same lattice. The perfect cell's atoms moved by up to 0.05 Å, which gained 0.19 eV, and the defect's structures were given the same moves beforehand. The valence-band top is the perfect cell's highest level, moved by r²SCAN's step from its k-point to the true top. The gap of 4.10 eV is HSE06's by our DFT code on r²SCAN's structure, plus the 0.03 eV by which relaxing widened it at the cell's k-point.", "The study in r²SCAN has these doubts. At a charge of +2, but for the move of the valence-band top to HSE06's, holes are bound hardly more deeply than in the perfect crystal, if at all, and may lie on the host. So that charge isn't counted. The charge +1 misses being stable by 0.29 eV. But its hole is taken to move with the valence-band top from r²SCAN to HSE06, which adds 0.70 eV, while those at +2 aren't, in much the same structure. So it may be stable, and its energy and levels aren't settled. Whether a charge more positive than 0 is stable isn't known, since that turns on an energy that this method can't give. The hybrid started only from its structures, so a level beside a charge of +2 isn't settled here either.", "With r²SCAN, VASP also relaxed the states that are stable or nearly so in a larger supercell, of 168 atoms whose images lie 12.8 Å apart, and corrected them likewise. That changed their energies by +0.12 eV at +2, +0.03 eV at +1 and 0.00 eV at 0. HSE06 wasn't run in that cell, and its energies at those charges are given the same changes.", "As the Fermi level rises through the gap, the defect's charge seems to go from +2 to 0. (+2/0) isn't settled, and came out 0.86 eV above the valence-band top and 3.24 eV below the conduction-band bottom. It takes more than one electron at once (negative U), and there the charge +1 lies 0.35 eV higher. No negative state was found to be stable in the gap.", "Counting from the valence-band top, the study from r²SCAN's energies, in HSE06's gap of 4.07 eV on r²SCAN's structure, has (+2/0) at 0.75 eV. Not all of that study's levels are settled.", "At a charge of 0, it has 6 O at 1.82 to 2.17 Å, where Nb had 6 O at 1.78 to 2.22 Å. At a charge of +2, it has 6 O at 1.83 to 2.19 Å, where Nb had 6 O at 1.78 to 2.22 Å, and one O atom has moved 0.7 Å off its site.", "The defect's own relaxation in HSE06 gained 0.03 eV at +2, 0.03 eV at +1 and 0.00 eV at 0.", "The following capture's numbers are only for information, and aren't settled, since one of its two states isn't counted as stable. At a charge of +2 the defect can capture an electron from the conduction-band bottom, which frees 2.89 eV. Its luminescence isn't settled, since with the atoms held the charge of +1 didn't stay on the defect, so these numbers are only for information. The atoms then move, by 7.6 amu^½ Å in mass-weighted distance, and give 2.68 eV to phonons, so the emission peaks at 0.21 eV. Of that relaxation, 0.15 eV is the correction for the cell's size, mostly for the ions' polarisation beyond it. The motion and its forces are only those within the cell. By the forces that set off that motion, the phonons' mean energy is 16 meV, and so the Huang–Rhys factor is 164. That makes the band 0.49 eV wide at half its height in the cold, and 0.89 eV at 300 K. The two states' parabolas cross 0.00 eV up, which is the classical barrier to capture without light. Any error in HSE06's gap passes into these energies. This capture is at the level (+2/+1), 1.21 eV above the valence-band top and 2.89 eV below the conduction-band bottom. That isn't among the levels above, since the state at a charge of +1 misses being stable by 0.35 eV where it comes nearest. In that state, with one unpaired electron and 70% of the atoms' spin on one O, it has 6 O at 1.82 to 2.15 Å, where Nb had 6 O at 1.78 to 2.22 Å."]}, "run_times": {"this_property": ["Our DFT code, r²SCAN single point (14 atoms, 60 k-points): 4 s on 4 vCPUs (AMD EPYC).", "Our DFT code, HSE06 single point with band energies (14 atoms, 36 k-points, bands at 7 k-points): 54 s on 16 vCPUs (AMD EPYC).", "Our DFT code, r²SCAN single point with band energies (14 atoms, 120 k-points, bands at 4 k-points): 5 s on 4 vCPUs (AMD EPYC).", "Our DFT code, r²SCAN DFPT Γ-point phonons, permittivity and Born charges with their ground state (14 atoms, 60 k-points, 60-point k-mesh for the density and further k-points of its own for the field's response): 16 s on 16 vCPUs (AMD EPYC).", "pydefect, finite-size charge corrections, 57 runs: 2 to 6 s each on 4 vCPUs, summing to 2.5 min.", "Its runs, timed or not, include those on the perfect crystal, and the semilocal search for the defect's structures."]}}